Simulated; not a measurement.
{"formula": "Ni3CoSe8", "space_group": "C2/m", "property": "magnetic ground state among collinear orders", "method": {"name": "r²SCAN+rVV10", "program": "dft", "known_error": "On metals of V to Ni other than oxides and halides in our tests, it told rightly whether a magnet has a net moment or is an antiferromagnet in 82 of 96, made strong magnets' net moments 14% too large on average, and gave moments to 13 of 22 that have no magnetic order. Its competing phases and elements may have used any of our builds. Put on one zero, their energies agreed within 0.13 meV per atom in nine of ten, but about one magnetic run in fifty ended in another state."}, "values": {"magnetic_order": "none", "kind_of_order_is_decided_in_this_method": true, "net_moment_μB_per_formula_unit": 0.0}, "structure": {"cell": {"a": 12.252, "b": 7.072, "c": 5.007, "beta": 90.22}, "sites": [["Ni", "2a", 0, 0, 0], ["Ni", "4e", 0.25, 0.25, 0], ["Co", "2b", 0, 0.5, 0], ["Se", "4i", 0.1671, 0, 0.2362], ["Se", "4i", 0.3349, 0, 0.7567], ["Se", "8j", 0.0819, 0.253, 0.7566]], "relaxed_in": "r²SCAN+rVV10", "starting_structure": "a calculated one from the Alexandria database"}, "ground_state": {"method": "r²SCAN+rVV10", "program": "dft", "energy_above_hull_meV_per_atom": 1}, "notes_on_the_results": {"notes": ["The crystal's structure is within 0.1 Å of space group P-3m1.", "No lower state came from starting with parallel or opposed spins."]}}